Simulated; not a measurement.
{"formula": "Na3Sr2PaSe6", "space_group": "C2/m", "property": "electric field gradients and quadrupole couplings", "method": {"name": "r²SCAN+rVV10", "program": "dft", "known_error": "In our tests on 74 crystals, 83 quadrupole couplings of various elements lay typically 10% from the measured ones, and within 25% four times in five, though small ones can be far off."}, "notes": ["The gradients are for atoms at rest. Vzz is the tensor's principal value of largest size. A coupling is the size of eQVzz/h, for the isotope's tabulated quadrupole moment Q (Stone, IAEA, INDC(NDS)-0833, 2021). A site's number counts its element's sites in the structure's order. The gradients are calculated with harder PAW data than usual, which can change the gradients at elements other than Pa by about a tenth.", "Spin–orbit coupling is left out, which can move the gradients at and beside Pa. In our tests it moved some heavy elements' by next to nothing, and Bi's in Bi₂Se₃ by over half.", "The remaining notes are on the crystal's structure and ground state.", "Few compounds of Pa have been made, so a missing competing phase is likelier than usual.", "The gap in r²SCAN+rVV10 is typically 20 to 30% too narrow, by our tests.", "With spin–orbit coupling a gap in r²SCAN+rVV10 is usually too narrow, so it needn't be nearer the real one than the gap without."], "caution": "Some of these results are doubtful; see the notes after them.", "structure": {"cell": {"a": 7.47, "b": 12.935, "c": 7.255, "beta": 110.31}, "sites": [["Na", "2a", 0, 0, 0], ["Na", "4g", 0, 0.3311, 0], ["Sr", "4h", 0, 0.1667, 0.5], ["Pa", "2d", 0, 0.5, 0.5], ["Se", "4i", 0.2749, 0, 0.7352], ["Se", "8j", 0.2333, 0.347, 0.7412]], "relaxed_in": "r²SCAN+rVV10", "starting_structure": "a calculated one from the Alexandria database"}, "values": {"sites": {"Na1": {"Vzz_1e21_V_per_m2": 0.86, "asymmetry": 0.34, "isotope": "23Na", "quadrupole_coupling_size_MHz": 2.16, "highest_NQR_line_MHz": 1.1}, "Na2": {"Vzz_1e21_V_per_m2": -0.4, "asymmetry": 0.35, "isotope": "23Na", "quadrupole_coupling_size_MHz": 1.02, "highest_NQR_line_MHz": 0.519}, "Sr": {"Vzz_1e21_V_per_m2": 1.97, "asymmetry": 0.19, "isotope": "87Sr", "quadrupole_coupling_size_MHz": 14.6, "highest_NQR_line_MHz": 2.42}, "Pa": {"Vzz_1e21_V_per_m2": -3.77, "asymmetry": 0.09, "Vzz_axis": "towards a neighbouring Se"}, "Se1": {"Vzz_1e21_V_per_m2": -1.59, "asymmetry": 0.07}, "Se2": {"Vzz_1e21_V_per_m2": 1.62, "asymmetry": 0.97}}}, "ground_state": {"method": "r²SCAN+rVV10", "program": "dft", "energy_above_hull_meV_per_atom": 0, "magnetic_order": "none"}, "notes_on_the_results": {"notes": ["Where the asymmetry is near 1, Vzz's sign and axis say little."]}, "run_times": {"this_property": ["r²SCAN+rVV10 single point with electric field gradients (12 atoms, 5×5×5 k-mesh, 800 eV cutoff): 33 s on 16 vCPUs (AMD EPYC)."]}}